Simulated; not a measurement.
{"formula": "Fr3Ca2I7", "space_group": "I4/mmm", "property": "electric field gradients and quadrupole couplings", "method": {"name": "r²SCAN+rVV10", "program": "dft", "known_error": "In our tests on 74 crystals, 83 quadrupole couplings of various elements lay typically 10% from the measured ones, and within 25% four times in five, though small ones can be far off."}, "notes": ["The gradients are for atoms at rest. Vzz is the tensor's principal value of largest size. A coupling is the size of eQVzz/h, for the isotope's tabulated quadrupole moment Q (Stone, IAEA, INDC(NDS)-0833, 2021). A site's number counts its element's sites in the structure's order.", "Spin–orbit coupling is left out, which can move the gradients at and beside I. In our tests it moved some heavy elements' by next to nothing, and Bi's in Bi₂Se₃ by over half.", "We haven't compared a gradient at Fr1 and Fr2 with measurement, so the known error doesn't cover it.", "The remaining notes are on the crystal's structure and ground state.", "Nearly all the compounds of Fr from which the hull is built are copies of like elements' compounds, so a missing competing phase is likelier than usual.", "The gap of a halide in r²SCAN+rVV10 is typically 25 to 35% too narrow, by our tests.", "With spin–orbit coupling a gap in r²SCAN+rVV10 is usually too narrow, so it needn't be nearer the real one than the gap without."], "structure": {"cell": {"a": 6.097, "c": 31.386}, "sites": [["Fr", "2a", 0, 0, 0], ["Fr", "4e", 0, 0, 0.1801], ["Ca", "4e", 0, 0, 0.4007], ["I", "2b", 0, 0, 0.5], ["I", "4e", 0, 0, 0.3029], ["I", "8g", 0, 0.5, 0.0941]], "relaxed_in": "r²SCAN+rVV10", "starting_structure": "a guess, made by putting other elements into another crystal's structure, with its cell estimated from like compounds, by learned potentials and a fit to DFT's volumes"}, "values": {"sites": {"Fr1": {"Vzz_1e21_V_per_m2": 1.78, "asymmetry": 0.0}, "Fr2": {"Vzz_1e21_V_per_m2": -4.74, "asymmetry": 0.0}, "Ca": {"Vzz_1e21_V_per_m2": -0.32, "asymmetry": 0.0, "isotope": "43Ca", "quadrupole_coupling_size_MHz": 0.32, "highest_NQR_line_MHz": 0.069}, "I1": {"Vzz_1e21_V_per_m2": 14.5, "asymmetry": 0.0, "Vzz_axis": "along c (towards a neighbouring Ca)", "isotope": "127I", "quadrupole_coupling_size_MHz": 241, "highest_NQR_line_MHz": 72.4}, "I2": {"Vzz_1e21_V_per_m2": 6.41, "asymmetry": 0.0, "Vzz_axis": "along c (towards a neighbouring Ca)", "isotope": "127I", "quadrupole_coupling_size_MHz": 107, "highest_NQR_line_MHz": 32.0}, "I3": {"Vzz_1e21_V_per_m2": 12.4, "asymmetry": 0.22, "Vzz_axis": "at right angles to c (towards a neighbouring Ca)", "isotope": "127I", "quadrupole_coupling_size_MHz": 207, "highest_NQR_line_MHz": 61.5}}}, "ground_state": {"method": "r²SCAN+rVV10", "program": "dft", "energy_above_hull_meV_per_atom": 13, "magnetic_order": "none"}, "notes_on_the_results": {"notes": ["By Löwdin's projections, I1's p orbital along the axis of Vzz holds 1.77 electrons, and the two across it 1.90 each on average; I2's p orbital along the axis of Vzz holds 1.83 electrons, and the two across it 1.91 each on average; I3's p orbital along the axis of Vzz holds 1.77 electrons, and the two across it 1.89 each on average. These counts move charge from anions to cations, so they compare only between sites with like neighbours, and to about 0.03 electron. In our tests an imbalance of under 0.2 electron followed the gradient poorly."]}, "run_times": {"this_property": ["r²SCAN+rVV10 single point with electric field gradients (12 atoms, 72 k-points): 41 s on 4 vCPUs (Intel Xeon).", "r²SCAN+rVV10 single point (12 atoms, 72 k-points): 90 s on 4 vCPUs (Intel Xeon).", "Together these used 8.7 vCPU-minutes."]}}